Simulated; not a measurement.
{"formula": "Sr2Cu3O4Br2", "space_group": "I4/mmm", "property": "relaxed structure and formation energy", "method": {"name": "r²SCAN", "program": "dft", "known_error": "On oxides and halides in our tests, it missed measured formation enthalpies by 0.07 eV per atom and volumes by 1% on average. Its competing phases and elements may have used any of our builds. Put on one zero, their energies agreed within 0.13 meV per atom in nine of ten, but about one magnetic run in fifty ended in another state."}, "notes": ["A learned potential took the relaxation's first steps, and DFT finished it. No distortion of lower symmetry was looked for, except any that an order of spins or orbitals brings, so the crystal may be unstable against one.", "The hull is built from a list of measured and predicted phases of these elements, in the same method. Most of those were relaxed by a learned potential and then loosely by DFT, which in a few left the potential's cell as it was.", "In our tests the cohesive energies of 22 transition metals missed by 0.4 eV per atom on average, and a compound carries its elements' errors in proportion.", "A label such as Cu1 counts that element's sites, in the structure's order.", "Our list of phases has no other structure of this formula, so none was compared.", "r²SCAN can choose the wrong magnetic order, or give one to a crystal that really has none."], "caution": "Some of these results are doubtful; see the notes after them.", "values": {"formation_energy_eV_per_atom": -1.666, "energy_above_hull_meV_per_atom": 10, "cohesive_energy_eV_per_atom": 4.33, "band_gap_eV": 0.12, "gap_is_direct": false, "least_direct_gap_eV": 1.19, "density_g_per_cm3": 4.86, "volume_Å3_per_atom": 18.33, "magnetic_order": "ferrimagnetic", "kind_of_order_is_decided_in_this_method": false, "net_moment_μB_per_formula_unit": 1.0, "dimensions_of_bonding": 3, "is_polar": false, "nearest_neighbours_Å": {"Cu–O": 1.93, "Sr–O": 2.6, "Sr–Br": 3.18}, "neighbours": {"Sr": "4 O at 2.60 Å and 4 Br at 3.18 Å [SrO₄Br₄ square antiprism]", "Cu1": "4 O at 1.94 Å [CuO₄ square]", "Cu2": "4 O at 1.93 Å, 2 Cu at 2.74 Å, 4 Sr at 3.24 Å and 2 Br at 3.37 Å", "O": "3 Cu (2 at 1.93 and 1 at 1.94 Å) and 2 Sr at 2.60 Å", "Br": "4 Sr at 3.18 Å and 2 Cu at 3.37 Å"}, "shortest_distances_of_other_pairs_Å": {"Sr–Sr": 3.49}, "lowest_mixture_of_other_formulas": [{"formula": "Sr2CuO2Br2", "space_group": "I4/mmm", "share_of_atoms": 0.636, "formation_energy_eV_per_atom": -2.193, "structure_is_from": "the Materials Project"}, {"formula": "CuO", "space_group": "C2/c", "share_of_atoms": 0.364, "formation_energy_eV_per_atom": -0.771, "structure_is_from": "the Materials Project"}], "energy_above_that_mixture_meV_per_atom": 10}, "measured": ["Measured at an unlisted temperature: a = 5.489 Å and c = 13.306 Å (Zeitschrift für Naturforschung B 31, 1183, 1976; COD 2002287). The relaxed volume is 0.6% larger. In the measured cell, the relaxed fractional coordinates put every atom within 0.02 Å of its measured place.", "Measured: volume 18.22 Å³/atom (diffraction)."], "structure": {"cell": {"a": 5.47, "c": 13.479}, "sites": [["Sr", "4e", 0, 0, 0.3705], ["Cu", "2a", 0, 0, 0], ["Cu", "4c", 0, 0.5, 0], ["O", "8h", 0.251, 0.251, 0], ["Br", "4d", 0, 0.5, 0.25]], "relaxed_in": "r²SCAN", "before_relaxation": {"source": "a measured one from the Crystallography Open Database", "space_group": "I4/mmm", "cell": {"a": 5.489, "c": 13.306}, "sites": [["Sr", "4e", 0, 0, 0.369], ["Cu", "2a", 0, 0, 0], ["Cu", "4c", 0, 0.5, 0], ["O", "8h", 0.25, 0.25, 0], ["Br", "4d", 0, 0.5, 0.25]]}}, "notes_on_the_results": {"notes": ["Through its 4 O and 4 Br, Sr shares faces with 1 Sr and 4 Cu, edges with 4 Sr, and corners with 4 Sr and 8 Cu. Through its 4 O, Cu1 shares edges with 4 Cu, and corners with 8 Sr. Through its 4 O and 2 Br, Cu2 shares faces with 4 Sr, edges with 2 Cu, and corners with 4 Sr and 6 Cu (Cu–O/Br–Cu 180°).", "The formation energy is relative to fcc Sr (ferromagnetic in r²SCAN, unlike the real metal; the moments lower that metal by about 8 meV per Sr atom), fcc Cu, O₂ molecules and solid Br₂.", "The relaxed crystal is itself among the listed phases, one from the Materials Project, and the Materials Project or the COD lists a sample in its space group.", "The magnetic order is undecided, since the lowest states are too close to rank with confidence.", "The band gap is indirect, from the zone-boundary point k = (0, 0, 1) to the zone-boundary point k = (0.5, 0.5, 0.5). Both edges of the gap belong to the majority spin. The least direct gap within one spin lies at the zone-boundary point k = (0.5, 0, 0.5). Here k is in the reciprocal axes of the conventional cell.", "Without a U, the gap in r²SCAN of a compound with moments on an open d shell can be several times too narrow."]}, "run_times": {"relaxation_and_ground_state": ["r²SCAN single point, 10 runs: from 9 s (11 atoms, 147 k-points, light settings) to 31 s (22 atoms, 72 k-points, spin-polarised, light settings) on 4 vCPUs (AMD EPYC), summing to 3.2 min.", "r²SCAN single point, 7 runs (spin-polarised): from 8 s (11 atoms, 147 k-points, light settings) to 31 s (22 atoms, 256 k-points) on 16 vCPUs (AMD EPYC), summing to 2.2 min.", "r²SCAN relaxation, 3 runs (spin-polarised): from 15 s (11 atoms, 200 k-points, 6 steps) to 42 s (22 atoms, 256 k-points, 5 steps) on 16 vCPUs (AMD EPYC), summing to 84 s.", "r²SCAN single point (11 atoms, 147 k-points, spin-polarised, light settings): 26 s on 4 vCPUs (AMD EPYC).", "r²SCAN single point with band energies, 2 runs (11 atoms, 512 k-points, spin-polarised): 15 s (bands at 45 k-points) and 22 s (bands at 110 k-points) on 16 vCPUs (AMD EPYC).", "Together these used 83 vCPU-minutes."]}}